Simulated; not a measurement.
{"material": "amorphous Mo₆₄Nb₃₆", "family": "amorphous metals", "design": {"base": "Mo", "second": "Nb", "second_percent": 36, "third": null, "third_percent": 0, "fourth": null, "fourth_percent": 0}, "nominal_atomic_percent": {"Mo": 64.0, "Nb": 36.0}, "method": "One cell of this glass, which learned potentials quenched from the melt and DFT then relaxed. One cell's values scatter about the glass's. So fast a quench leaves more disorder than a real glass has, and the composition may really crystallise or unmix. VASP then calculated the cells in r²SCAN at one k-point, without spin. A cell counts as relaxed if no force is over 0.15 eV/Å. For the moduli, our DFT code relaxed the atoms of this cell further, to a tolerance of 0.01 eV/Å, in r²SCAN at one k-point, at VASP's volume and with spin treated as in VASP. Atoms moved by up to 0.26 Å, so the moduli are of a slightly different structure from the other values'. Our DFT code then relaxed the atoms again under each of six strains, at ±1%. A cell gives no moduli if an atom then moves by over 0.15 Å. One k-point is coarse for a metal, so a finer mesh could move the moduli either way. The moduli are Voigt's averages, an upper bound. Neighbours are counted within the mean of their solid-angle shells, and their means are over the atoms. The mean bond length is over all those pairs. The check against measurements used each kind of bond's median instead, and not this mean. The formation energy is from the elements' crystals and molecules, whose runs had their own cutoff and k-meshes, with no correction.", "check_against_measurements": {"summary": "Against measurements on amorphous metals, this method's mean error, and its root-mean-square error in a change, were: density 3% high and 9% (31 cases); Young's modulus 9% low and 17% (58 cases, and 2 with no value). Over amorphous materials of all sorts, they were 1% high and 2% for 50 bond lengths, and 1% high and 13% for 53 coordination numbers. No formation energy or thermal conductivity was compared. Magnetisations were compared almost only for alloys rich in Fe, Co and Ni. The spins start parallel, so a dilute alloy can keep a moment here and really be no ferromagnet, as Co₄₅Y₅₅ did, with 0.12 T. Moduli for which DFT relaxed the atoms under strain, as here, weren't compared with measurements. In those that were, a learned potential proposed how the atoms shift, which relaxes them less fully, and so gives stiffer values. So this record's method is probably further below measured moduli, on average, than that comparison shows.", "properties": {"density": {"bar": "missed, with an error in a change of 9%, against a bar of 5.5% and 80% for predicting no change", "least_change_taken_as_resolved": "10%"}, "Young's modulus": {"bar": "unchecked", "least_change_taken_as_resolved": "22%"}}}, "atoms_in_the_cell": {"Mo": 64, "Nb": 36}, "density_g_per_cm3": 9.28, "youngs_modulus_gpa": 112.268, "mean_coordination": 12.9, "mean_bond_length_angstrom": 2.951, "formation_energy_ev_per_atom": 0.252, "bulk_modulus_gpa": 209.631, "shear_modulus_gpa": 39.791, "failures": [], "structure_from_the_learned_potential": {"cubic_cell_side_angstrom": 11.932, "positions_angstrom": {"Mo": [[11.746, 0.388, 10.409], [10.495, 5.042, 0.367], [1.625, 11.127, 6.564], [7.576, 8.135, 2.651], [0.602, 6.873, 7.865], [6.098, 1.743, 9.922], [11.891, 6.755, 1.907], [7.009, 11.002, 8.601], [2.103, 7.522, 0.845], [8.888, 1.01, 9.313], [9.742, 10.376, 8.987], [4.336, 4.441, 3.985], [6.104, 9.749, 0.759], [6.468, 3.481, 5.552], [5.691, 9.037, 9.739], [8.49, 4.496, 4.623], [1.829, 7.241, 10.156], [11.852, 9.35, 1.598], [7.862, 8.941, 7.288], [0.703, 10.521, 4.186], [2.402, 5.587, 2.831], [9.564, 5.087, 7.301], [3.995, 6.852, 5.183], [3.814, 3.444, 10.911], [0.167, 4.331, 2.627], [3.833, 2.071, 8.717], [4.057, 3.986, 6.486], [3.795, 6.588, 7.828], [2.457, 1.302, 11.438], [9.404, 7.685, 0.809], [6.395, 4.47, 11.172], [7.577, 0.583, 1.904], [9.979, 0.781, 0.46], [1.981, 8.45, 6.359], [5.202, 8.68, 7.154], [7.788, 3.752, 8.847], [2.048, 3.02, 4.495], [9.757, 5.902, 3.076], [11.921, 1.665, 2.899], [10.355, 8.625, 3.505], [9.357, 2.526, 6.832], [1.113, 2.632, 9.541], [8.707, 10.159, 1.519], [3.893, 8.924, 11.773], [2.384, 4.655, 8.737], [11.453, 0.64, 7.877], [6.227, 8.448, 4.861], [4.347, 1.063, 5.698], [1.866, 5.32, 5.784], [2.061, 1.902, 6.837], [3.938, 11.844, 1.201], [10.561, 10.241, 11.45], [9.603, 2.92, 2.378], [0.29, 9.698, 8.798], [5.428, 1.886, 0.418], [5.318, 4.308, 8.636], [10.803, 3.479, 4.747], [7.995, 5.283, 1.345], [11.732, 1.03, 5.446], [11.623, 5.227, 9.655], [8.234, 8.776, 10.519], [1.579, 10.113, 11.335], [2.758, 9.872, 2.189], [6.787, 6.697, 9.058]], "Nb": [[7.506, 11.54, 11.191], [6.488, 7.203, 0.081], [11.37, 6.363, 5.369], [1.495, 7.978, 3.806], [4.508, 4.984, 1.187], [8.366, 10.164, 4.468], [6.325, 11.09, 5.887], [3.683, 9.848, 4.924], [1.529, 4.946, 11.819], [11.38, 7.724, 10.932], [8.041, 1.47, 4.472], [6.615, 1.625, 7.363], [8.339, 2.699, 11.723], [0.031, 3.694, 7.144], [6.531, 6.03, 6.558], [10.297, 3.05, 9.576], [4.973, 1.822, 3.308], [11.056, 9.46, 6.169], [5.704, 10.847, 3.183], [6.809, 3.312, 2.393], [4.202, 6.3, 10.523], [4.487, 7.806, 2.621], [9.95, 7.637, 8.183], [8.779, 7.36, 5.308], [2.579, 2.701, 1.745], [4.332, 11.397, 7.764], [8.872, 5.826, 10.427], [6.49, 5.989, 3.579], [2.557, 0.455, 3.791], [2.947, 9.175, 8.853], [2.023, 11.917, 9.102], [9.087, 11.76, 6.625], [10.195, 11.731, 3.344], [0.84, 11.865, 1.242], [4.518, 11.399, 10.581], [11.813, 2.709, 0.235]]}}, "structure_relaxed_by_dft": {"cubic_cell_side_angstrom": 11.929, "positions_angstrom": {"Mo": [[11.682, 0.435, 10.426], [10.516, 5.01, 0.362], [1.671, 11.139, 6.578], [7.587, 8.088, 2.572], [0.569, 6.883, 7.847], [6.114, 1.736, 9.885], [11.855, 6.737, 1.917], [7.052, 10.978, 8.606], [2.063, 7.562, 0.855], [8.93, 1.023, 9.294], [9.717, 10.323, 8.973], [4.336, 4.488, 3.909], [6.139, 9.785, 0.737], [6.317, 3.464, 5.498], [5.671, 9.058, 9.747], [8.457, 4.433, 4.733], [1.807, 7.261, 10.145], [11.795, 9.406, 1.613], [7.855, 8.959, 7.229], [0.743, 10.517, 4.191], [2.338, 5.572, 2.86], [9.689, 5.068, 7.343], [4.0, 6.859, 5.167], [3.86, 3.491, 10.941], [0.123, 4.284, 2.634], [3.84, 2.132, 8.749], [3.969, 4.025, 6.431], [3.784, 6.586, 7.813], [2.497, 1.377, 11.51], [9.443, 7.674, 0.788], [6.415, 4.504, 11.107], [7.552, 0.575, 1.955], [9.967, 0.734, 0.602], [1.947, 8.379, 6.324], [5.107, 8.697, 7.136], [7.789, 3.782, 8.815], [1.998, 3.02, 4.578], [9.692, 5.811, 3.082], [0.058, 1.61, 2.932], [10.359, 8.583, 3.524], [9.343, 2.553, 6.839], [1.075, 2.623, 9.574], [8.691, 10.173, 1.546], [3.875, 8.96, 11.785], [2.35, 4.661, 8.735], [11.47, 0.609, 7.909], [6.204, 8.42, 4.828], [4.31, 1.093, 5.742], [1.841, 5.364, 5.721], [2.067, 1.819, 6.848], [4.012, 0.014, 1.262], [10.601, 10.218, 11.432], [9.594, 2.871, 2.393], [0.276, 9.686, 8.768], [5.494, 1.927, 0.389], [5.305, 4.326, 8.566], [10.807, 3.419, 4.746], [8.017, 5.205, 1.254], [11.729, 0.992, 5.464], [11.668, 5.229, 9.68], [8.196, 8.754, 10.566], [1.536, 10.073, 11.275], [2.761, 9.949, 2.149], [6.767, 6.758, 9.044]], "Nb": [[7.551, 11.578, 11.203], [6.448, 7.21, 0.101], [11.372, 6.342, 5.332], [1.503, 7.998, 3.762], [4.525, 5.096, 1.119], [8.364, 10.118, 4.443], [6.314, 11.101, 5.839], [3.676, 9.86, 4.936], [1.515, 4.941, 11.857], [11.302, 7.704, 10.851], [8.013, 1.425, 4.477], [6.693, 1.588, 7.353], [8.347, 2.672, 11.723], [0.09, 3.643, 7.111], [6.579, 5.975, 6.575], [10.29, 3.109, 9.598], [5.012, 1.758, 3.387], [11.079, 9.408, 6.182], [5.699, 10.765, 3.126], [6.767, 3.323, 2.383], [4.18, 6.322, 10.477], [4.474, 7.796, 2.594], [9.886, 7.589, 8.156], [8.789, 7.333, 5.31], [2.635, 2.843, 1.749], [4.393, 11.419, 7.785], [8.844, 5.849, 10.417], [6.51, 5.974, 3.565], [2.537, 0.46, 3.769], [2.945, 9.207, 8.847], [2.074, 0.018, 9.15], [9.117, 11.745, 6.609], [10.206, 11.718, 3.426], [0.871, 11.835, 1.198], [4.568, 11.424, 10.634], [11.798, 2.671, 0.282]]}}, "run_times": ["melt and quench on the learned potential PET-MAD-S 1.6, 6 runs (100 atoms): 4,388 to 8,503 s each on 4 vCPUs (AMD EPYC, Intel Xeon).", "tight r²SCAN relaxation in our DFT code, 5 runs (100 atoms): 35 to 80 s each on 16 vCPUs (AMD EPYC).", "r²SCAN relaxations in our DFT code at a strain of each sign, 20 runs (100 atoms): 67 to 164 s each on 16 vCPUs (AMD EPYC, Intel Xeon)."]}